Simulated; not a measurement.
{"formula": "TiNiRhPt", "space_group": "Pmmm", "property": "orbital make-up of the electronic states", "method": {"name": "r²SCAN, with Löwdin's projections of the states", "program": "our DFT code", "known_error": "In our tests on 61 crystals, our DFT code and VASP agreed within 0.05 eV on a centre and 1 point on a share nine times in ten, but another choice of orbitals often changes a share by 10 to 60% of itself, and typically moves a centre by 0.1 eV, or by 0.3 for an early metal's d and 0.7 for a metal's p."}, "notes": ["Our DFT code projects the states on free atoms' orbitals, made orthogonal by Löwdin's method, and our own script averages over energy, so counts and shares are approximate.", "A shell's centre is the mean energy of the middle 80% of its filled states, over all its element's atoms, and its marks are the means around their 10% and 90% points. Its count includes its share of the bonds, so a formally empty shell has one too.", "Energies are from the Fermi level, and states are counted down to −12 eV, or −17 for Ti 3d. A shell may have gaps between its marks, so its centre is a mean and needn't be a level. Weight in a distant band can pull a mark far out, and the centre too.", "Densities of states are of both spins, and are converged to about 5%, except beside narrow peaks and in dips. Those at the Fermi level are averaged over about 0.1 eV, so beside a steep edge they take in its tail.", "The rest of the states lies in shells that aren't named, such as most elements' outer s, or in no orbital, as between the atoms. Most metals' empty p shells aren't projected on, so their neighbours' counts and shares take in part of that weight.", "These states are calculated without spin–orbit coupling, which would split Pt 5d.", "The remaining notes are on the crystal's structure and ground state.", "r²SCAN can give a metal moments that are too large, or that the real one lacks, and can choose the wrong order."], "values": {"filled_shells": {"Ti 3d": {"electrons_per_atom": 2.8, "centre_eV": -2.85, "lower_mark_eV": -5.5, "upper_mark_eV": -0.7}, "Ni 3d": {"electrons_per_atom": 8.8, "centre_eV": -1.99, "lower_mark_eV": -4.1, "upper_mark_eV": -0.8}, "Rh 4d": {"electrons_per_atom": 8.3, "centre_eV": -2.96, "lower_mark_eV": -5.3, "upper_mark_eV": -0.9}, "Pt 5d": {"electrons_per_atom": 8.9, "centre_eV": -4.13, "lower_mark_eV": -5.7, "upper_mark_eV": -1.5}}, "states_at_the_fermi_level_per_eV_per_atom": 0.36, "mean_states_per_eV_per_atom_in_ranges_from_the_fermi_level": {"−1.5 to 0 eV": 1.13, "−0.3 to 0 eV": 0.39, "0 to 0.3 eV": 0.45, "0 to 1.5 eV": 0.83}, "shares_at_the_fermi_level_percent": {"Ni 3d": 37, "Rh 4d": 25, "Pt 5d": 15, "Ti 3d": 12, "the rest": 11}, "states_at_the_fermi_level_per_eV_per_atom_of_its_element": {"Ti 3d": 0.18, "Ni 3d": 0.53, "Rh 4d": 0.37, "Pt 5d": 0.22}}, "structure": {"cell": {"a": 3.651, "b": 3.786, "c": 3.917}, "sites": [["Ti", "1a", 0, 0, 0], ["Ni", "1g", 0, 0.5, 0.5], ["Rh", "1f", 0.5, 0.5, 0], ["Pt", "1d", 0.5, 0, 0.5]], "relaxed_in": "r²SCAN", "starting_structure": "a calculated one from the Alexandria database"}, "ground_state": {"method": "r²SCAN", "program": "our DFT code", "energy_above_hull_meV_per_atom": 0, "magnetic_order": "ferromagnetic"}, "notes_on_the_results": {"notes": ["Within 1.5 eV of the Fermi level the density of states, per eV and atom and averaged over about 0.1 eV, is highest (1.85) at −1.25 eV. Within 1.5 eV of the Fermi level it is lowest (0.20) at +0.65 eV."]}, "run_times": {"this_property": ["Our DFT code, r²SCAN single point with density of states (4 atoms, 810 k-points, 5,202-point k-mesh for the density of states, spin-polarised): 17 s on 16 vCPUs (AMD EPYC)."]}}